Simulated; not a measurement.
{"title": "Selective deposition: Mo(MeCp)(CO)₂(NO) [dicarbonyl(methylcyclopentadienyl)(nitrosyl)molybdenum] on a layer of the inhibitor SiMe₃(NMe₂) [(dimethylamino)trimethylsilane] on amorphous Al₂O₃ with 7.2 OH per nm²", "layer": {"each_molecule_binds_by": "SiMe₃(NMe₂) + H* → SiC₃H₉* + C₂H₇N", "molecules_in_the_full_cell": 3, "molecules_per_nm2": 2.7, "note": "The layer is taken as given here, whether or not it would form and last at a process's temperature."}, "notation": "A star marks what is bound to the surface, and an inhibitor's group is written as its formula in square brackets.", "series": [{"series": "Selective deposition: Mo(MeCp)(CO)₂(NO) [dicarbonyl(methylcyclopentadienyl)(nitrosyl)molybdenum] on a layer of SiMe₃(NMe₂) [(dimethylamino)trimethylsilane] on each surface", "what_changes": "the surface"}, {"series": "Selective deposition: each precursor on a layer of SiMe₃(NMe₂) [(dimethylamino)trimethylsilane] on amorphous Al₂O₃ with 7.2 OH per nm²", "what_changes": "the precursor"}, {"series": "Selective deposition: Mo(MeCp)(CO)₂(NO) [dicarbonyl(methylcyclopentadienyl)(nitrosyl)molybdenum] on a layer of each inhibitor on amorphous Al₂O₃ with 7.2 OH per nm²", "what_changes": "the inhibitor"}], "method": {"slab": "The slab was cut from a glass that the learned potential PET-MAD-S 1.6 quenched from the melt, and that r²SCAN+rVV10 relaxed to zero stress. Its lower part is held, and carries three split water molecules. That potential placed the water, and annealed the slab, and r²SCAN+rVV10 then chose among several forms. Learned potentials proposed the layer's packing. For this record DFT relaxed all but the 52 held atoms of the slab's 147 (Al₃₆Si₃C₉H₃₈O₆₁), in a periodic cell of 10.36 by 10.70 Å at 90° (1.11 nm²) that is 32.5 Å high. Those atoms and that height are the full layer's.", "dft": "Plane-wave PAW DFT, with a cutoff of 540 eV (around which the plane waves fade out), the Γ point alone, Gaussian smearing of 0.01 eV and a dipole correction. Each gas is one molecule in a box, at the same cutoff. Structures were converged on r²SCAN+rVV10's own forces, to 0.05 eV/Å, or at worst 0.1, unless a doubt says otherwise, by our optimiser, in which a learned potential only chooses the next point. Each energy is then a single point with a search for lower electronic states, magnetic ones included. The values in HSE06-D3(BJ), optB88-vdW, rev-vdW-DF2 and ωB97M-V are such single points on r²SCAN+rVV10's structures, and not those methods' own minima or saddles.", "search": "The structures were proposed by the potential PET-MAD (PET-MAD-S 1.6, learned from r²SCAN without spin), with D3(BJ) added. For binding, the whole precursor was dropped on the layer from up to 32 starts, and the lowest were briefly annealed with the layer. A reaction's own start counts as bound too, unless the potential's way in to it has a hump that would hinder it. A lower start behind such a hump is noted, or listed as a reaction if it binds by over 1.8 eV. Each search's energies count from the lowest, in DFT, of a few forms of the layer alone, among them any lower one that it had itself made. These reactions were searched, unless a note says otherwise: the sort that is fastest on the clean face and up to two others, at the roomiest places that the layer leaves, and the likeliest of a few sorts of attack on the inhibitor. For each, the precursor was lowered into the layer from up to 32 starts, held with its bonds half made, and annealed. The lowest structures were climbed to saddles, or scanned along those bonds. Where the top was low, the precursor was also drawn back out by stages, to look for a higher point on its way in. DFT then converged the best path's top and its products, but didn't follow the path between them. A saddle has a negative curvature in DFT along the reacting bonds, and may have soft unstable motions besides. Where none was reached, the top is a structure that springs held, without the springs' energy, which can lie above or below the true saddle. Where the way in has a top too, the values are for the one whose free energy at 500 K is estimated to be higher, and each rate takes whichever is higher by its own method and temperature. A second learned potential also annealed some of the best structures, and its structure is used where DFT found that clearly lower. A lower pose or path, or another reaction altogether, may exist.", "warnings": "The optimiser's points go through the program's interface for dynamics, which can warn of a trajectory's energy whenever the search jumps to an unrelated structure. A real change of electronic state at a given structure shows against its single point, and is then listed as a doubt.", "states": "All of these are r²SCAN+rVV10's, unless a key names another method. An atom's number is its place in the cell, and a bonded neighbour is any atom within about 1.3 times the sum of the covalent radii, which at a saddle can be a mere contact. Energies count from the surface before the step, with any arriving gas far away. A slab's gap and edges are those of the whole thin slab at its k-points, surface states and underside included, so they aren't the material's own. The dipole is the whole cell's, and is positive where its positive end is on top. The room above a site is the mean distance to the inhibitors' nearest heavy atom from points 1.5, 3 and 4.5 Å above it, each counted up to 6 Å. Positions are those of the precursor and the atoms that hold it, with the vacuum along +z.", "rates": "Rates are by transition-state theory, from each named method's energies on r²SCAN+rVV10's structures, with a value for each temperature. The spread is the range of the methods' logarithms. rev-vdW-DF2 and optB88-vdW are close kin, so their agreement shows little. Gases are ideal, with their translation, rigid rotation, symmetry number and spin. Estimated vibrations come from a rule of ours, which turns a gas's rigid motions into soft vibrations and is fitted to calculated ones, so their prefactors are only typical ones. On 919 calculated states, most of them outside that fit, it misses the free energy's thermal part by 12% on average (about 13-fold in a rate at 280 °C), and by far more with bulky ligands, so it's shifted to match a like calculated state where there is one. For a bulky precursor that is bonded or reacting on an insulator's layer, that shift instead comes from fits of ours to how tightly its structure is held, made on about 4,000 calculated states. With each face left out in turn, they miss those states' thermal part by 5% on average (about threefold in a rate at 250 °C). They're less sure in the most crowded states, and at a top that is no saddle. Every site is taken to cover 0.2 nm², to match the calculated one, to ignore its neighbours and to trap each molecule that strikes it while it's empty. Desorption follows from that by detailed balance. “At once” marks a constant over kT/h, about 10¹³ s⁻¹, where this theory fails and no spread is given. A reaction's rate is how fast an unreacted site is converted for good, if that were its only reaction. A product can fall back until its by-product leaves, or until a further step uses it up, which is assumed to take a second. Only the time that a site spends unreacted is counted, so a rate can exceed that step's. The rate includes the wait for a molecule, so it can't exceed the collisions, and methods that all reach that limit may still differ on the barrier. Tunnelling, other conformers and a weakly bound molecule's free gliding are left out, so the spread isn't the whole error. These are single steps on an ideal face, and not rates of growth."}, "known_errors": ["This method's transition states missed our check against measurements: r²SCAN+rVV10 put 18 of 19, mostly of small molecules on silicon and metals, lower against the gas than experiments do, and was off by 0.38 eV on average (76% of their mean size, or 3.7 decades in a rate at 250 °C), and rev-vdW-DF2 by 0.30 eV (59%). A second check judged r²SCAN+rVV10's mean errors by pass marks that we fixed beforehand. Its measurements are mostly of small molecules, and its desorptions mostly of weakly bound ones, near 200 K. The 55 free-energy barriers to desorption from metals were 22% off, mostly too high, which passes, but is no better than guessing one value for all (rev-vdW-DF2 was 30% off, mostly too low, and misses). Without Au and Ag r²SCAN+rVV10's error is 32%, which would miss. The 31 on bare oxides and graphite were 18% off, which passes (rev-vdW-DF2 was 29% off, and misses). The 20 prefactors of desorption were 1.5 decades off, mostly too high, which only just passes, but is no better than guessing one value for all. The 16 free-energy barriers to a first reaction on metals were 26% off, mostly too low, which misses (rev-vdW-DF2 was 26% off, mostly too low, and misses). The 14 free-energy barriers to a layer's decomposition on metals were 51% off, mostly too high, which misses, and is no better than guessing one value for all (rev-vdW-DF2 was 50% off, and misses). The worst was four times too high, in a perfect layer that left its fragments no free site, and 3 more layers gave no value. The 10 chances that a precursor reacts at a collision were 4.2 decades off, too high in 8, which misses, and is no better than guessing one value for all (rev-vdW-DF2 was 4.0 decades off, too high in 8, and misses). About half of those references are our estimates from the dose that saturates a face, whereas the calculation is for its best site. The 12 chances that H₂ or CH₄ reacts at a collision with a metal were 1.6 decades off, too high in 12, which passes (rev-vdW-DF2 was 1.0 decades off, too high in 10, and passes). The 43 full layers' densities were 27% off, which misses. On metals the outcome was right for 42 of 43 molecules that react on heating, and 18 of 27 that leave whole, which misses. Another 5 of its slowest cases hadn't ended. No rate was checked for a precursor of Mo, Ru or Hf, on a native oxide, or for any precursor on a layer.", "The layer is one packing in a small periodic cell, on an ideal slab, and a missing molecule repeats in every cell. A real layer has a range of gaps, and boundaries and dirt, and can spread aside to make room. A co-reactant can also change it, as by hydrolysing a silane's remaining ligands. So these numbers don't say whether a real film grows. No barrier in a layer has been checked against a measurement.", "Forty cases on layers were searched again, from another seed and with twice the effort. In r²SCAN+rVV10, 76 bound states moved by 0.06 eV on average (5% of the binding), and three were lower by 0.2 to 0.9 eV. 126 reactions' tops moved by 0.15 eV (13% of their mean distance from the gas's level): 12 were lower by 0.2 to 1.3 eV, and 14 higher by 0.2 to 1.0. So the fastest rate at 250 °C moved over a hundredfold on 17 of 75 faces. Both searches share their potentials and their rules for sites, and can miss the same path.", "Outside the rates, energies are electronic ones, extrapolated to no smearing, with no zero-point, thermal or entropy terms and no spin–orbit coupling. They hold for this slab and coverage, and the slab's size wasn't varied for this case.", "These are calculated steps on ideal slabs, and no forecast of whether or where a film grows, even where the methods agree. A rule that we built on such steps called 22 of 50 published cases of selective deposition rightly (44%), where always saying “no selectivity” gets 25.", "The Al₂O₃ slab isn't in its lowest form. The values here count from the slab as it was prepared, unless they say otherwise."], "doubts": ["This is one patch of 1.1 nm² of one glass, whose sites differ from each other and from other patches'."], "on_the_full_layer": {"doubts": ["Some of these results are doubtful; see the notes after them."], "the_layer_alone": {"room_above_the_roomiest_site_Å": 3.3, "gap_eV": {"r²SCAN+rVV10": 4.08, "HSE06-D3(BJ)": 4.98}, "band_edges_from_the_vacuum_eV": {"r²SCAN+rVV10": {"highest_filled": -6.45, "lowest_empty": -2.37}, "HSE06-D3(BJ)": {"highest_filled": -7.12, "lowest_empty": -2.15}}, "dipole_e_Å": -0.4}, "binding": {"value": {"quantity": "adsorption energy of the whole precursor, which is negative where it binds", "eV": {"r²SCAN+rVV10": -0.76, "HSE06-D3(BJ)": -0.81, "optB88-vdW": -0.94, "rev-vdW-DF2": -0.65, "ωB97M-V": -0.86}, "agreement": "The slab's 5 methods with dispersion agree on the sign, and span 0.29 eV, or 38% of r²SCAN+rVV10's value."}, "held_by": "hydrogen bonding of its O to the face's H", "shortest_distances_Å": {"its O to the face's H": 1.97}, "height_of_its_Mo_above_the_undisturbed_layer's_highest_heavy_atom_Å": 1.3, "bader_charge_of_the_bound_molecule_e": -0.01}, "reactions": [{"sort": "loss of its CO to the gas", "equation": "Mo(MeCp)(CO)₂(NO) → Mo(MeCp)(CO)(NO)* + CO"}, {"sort": "exchange of its MeCp with the face's O–H", "equation": "O–H* + Mo(MeCp)(CO)₂(NO) → O–Mo(CO)₂(NO)* + MeCpH"}, {"sort": "an attack across the Si–O bond that anchors the inhibitor", "equation": "O–[C₃H₉Si]* + Mo(MeCp)(CO)₂(NO) → O–Mo(CO)₂(NO)* + [C₃H₉Si]MeCp", "outcome": "DFT converged a saddle, which in the learned potential leads from the whole precursor to the products. On the way in between the inhibitors, the potential found no hump that lay above both its own top of the reaction and a level 1.1 eV under the gas.", "values": [{"quantity": "energy of the saddle, from the layer and the gas apart", "eV": {"r²SCAN+rVV10": 2.48, "HSE06-D3(BJ)": 2.55, "optB88-vdW": 2.34, "rev-vdW-DF2": 2.71, "ωB97M-V": 2.48}, "agreement": "The slab's 5 methods with dispersion agree on the sign, and span 0.37 eV, or 15% of r²SCAN+rVV10's value."}, {"quantity": "barrier, from the bound precursor to the saddle", "eV": {"r²SCAN+rVV10": 3.24, "HSE06-D3(BJ)": 3.36, "optB88-vdW": 3.28, "rev-vdW-DF2": 3.36, "ωB97M-V": 3.34}, "agreement": "The slab's 5 methods with dispersion span 0.12 eV, or 4% of r²SCAN+rVV10's value."}, {"quantity": "reaction energy with all the products on the surface, from the layer and the gas apart", "eV": {"r²SCAN+rVV10": 1.45, "HSE06-D3(BJ)": 1.43, "optB88-vdW": 1.14, "rev-vdW-DF2": 1.61, "ωB97M-V": 1.44}, "agreement": "The slab's 5 methods with dispersion agree on the sign, and span 0.47 eV, or 32% of r²SCAN+rVV10's value."}, {"quantity": "reaction energy with its last product in the gas, from the layer and the gas apart", "eV": {"r²SCAN+rVV10": 2.39, "HSE06-D3(BJ)": 2.46, "optB88-vdW": 2.32, "rev-vdW-DF2": 2.35, "ωB97M-V": 2.56}, "agreement": "The slab's 5 methods with dispersion agree on the sign, and span 0.24 eV, or 10% of r²SCAN+rVV10's value."}], "notes": ["HSE06-D3(BJ)'s values are less sure, since the program warned of the reaction's top (dispersion reference change)."], "states": [{"state": "the reaction's top", "energy_eV": 2.48, "lengths_Å": {"Si109–C149": 2.3, "Mo148–O105": 2.15, "Si109–O105": 1.85, "Mo148–C149": 2.83, "Mo148–C150": 3.39, "Mo148–C152": 3.3, "Mo148–C153": 2.73, "Mo148–C154": 2.41}, "height_of_its_Mo_above_the_undisturbed_layer's_highest_heavy_atom_Å": -0.9, "bonded_neighbours_Å": {"O105": "Al75 1.81, Si109 1.85, Mo148 2.15", "Si109": "O105 1.85, C118 1.90, C114 1.91, C110 1.93, C149 2.30", "Mo148": "N166 1.77, C162 1.92, C164 2.01, C154 2.41, O105 2.15", "C149": "H155 1.09, C154 1.46, C150 1.46, Si109 2.30"}, "bader_charges_e": {"O105": -1.58, "Si109": 2.9, "Mo148": 1.74, "C149": -0.39}, "gap_eV": {"r²SCAN+rVV10": 2.53, "HSE06-D3(BJ)": 3.32}, "dipole_e_Å": -0.07}, {"state": "the products on the surface", "energy_eV": 1.45, "lengths_Å": {"Si109–C149": 1.92, "Mo148–O105": 1.9, "Si109–O105": 3.61, "Mo148–C149": 3.9, "Mo148–C150": 4.51, "Mo148–C152": 4.15, "Mo148–C153": 3.19, "Mo148–C154": 2.92}, "height_of_its_Mo_above_the_undisturbed_layer's_highest_heavy_atom_Å": -1.1, "bonded_neighbours_Å": {"O105": "Al75 1.77, Mo148 1.90", "Si109": "C118 1.87, C114 1.87, C110 1.88, C149 1.92", "Mo148": "N166 1.76, O105 1.90, C162 1.98, C164 2.00", "C149": "H155 1.10, C150 1.49, C154 1.50, Si109 1.92"}, "bader_charges_e": {"O105": -1.37, "Si109": 2.92, "Mo148": 1.8, "C149": -0.64}, "gap_eV": {"r²SCAN+rVV10": 2.46, "HSE06-D3(BJ)": 3.28}, "dipole_e_Å": -0.08}, {"state": "the surface without what leaves", "energy_eV": 2.39, "lengths_Å": {"Mo148–O105": 1.85}, "height_of_its_Mo_above_the_undisturbed_layer's_highest_heavy_atom_Å": -1.4, "bonded_neighbours_Å": {"O105": "Al75 1.79, Mo148 1.85", "Mo148": "N166 1.77, O105 1.85, C162 1.98, C164 1.99"}, "bader_charges_e": {"O105": -1.32, "Mo148": 1.81}, "gap_eV": {"r²SCAN+rVV10": 2.31, "HSE06-D3(BJ)": 3.09}, "dipole_e_Å": -0.36}]}], "rates": {"celsius": [150, 250, 350], "gas_pressure_Pa": 10, "log10_collisions_with_a_site_per_second": [4.2, 4.2, 4.1], "the_whole_molecule": {"vibrations": "estimated", "entropy_of_adsorption_J_per_mol_K_at_250_C_and_1_bar": -191, "desorption": {"log10_prefactor_per_second_at_250_C": 17.9, "arrhenius_activation_energy_eV_at_250_C": {"r²SCAN+rVV10": 0.65, "rev-vdW-DF2": 0.54, "optB88-vdW": 0.83, "HSE06-D3(BJ)": 0.69, "ωB97M-V": 0.74}, "log10_rate_constant_per_second": {"r²SCAN+rVV10": [10.2, 11.7, 12.6], "rev-vdW-DF2": [11.5, 12.7, "at once"], "optB88-vdW": [8.0, 9.9, 11.2], "HSE06-D3(BJ)": [9.6, 11.2, 12.3], "ωB97M-V": [9.0, 10.7, 11.9], "spread": [3.5, 2.8, null]}}, "log10_share_of_sites_taken_if_it_did_not_react": {"r²SCAN+rVV10": [-6.0, -7.5, -8.5], "rev-vdW-DF2": [-7.3, -8.6, -9.4], "optB88-vdW": [-3.8, -5.8, -7.1], "HSE06-D3(BJ)": [-5.4, -7.0, -8.1], "ωB97M-V": [-4.8, -6.6, -7.8], "spread": [3.5, 2.8, 2.3]}}, "reactions": [{"equation": "Mo(MeCp)(CO)₂(NO) → Mo(MeCp)(CO)(NO)* + CO"}, {"equation": "O–H* + Mo(MeCp)(CO)₂(NO) → O–Mo(CO)₂(NO)* + MeCpH"}, {"equation": "O–[C₃H₉Si]* + Mo(MeCp)(CO)₂(NO) → O–Mo(CO)₂(NO)* + [C₃H₉Si]MeCp, where the inhibitor's group is in square brackets", "vibrations": "estimated", "over_its_transition_state_from_the_bound_molecule": {"log10_prefactor_per_second_at_250_C": 11.6, "log10_rate_constant_per_second": {"r²SCAN+rVV10": [-26.6, -19.3, -14.3], "rev-vdW-DF2": [-28.0, -20.4, -15.3], "optB88-vdW": [-27.1, -19.7, -14.7], "HSE06-D3(BJ)": [-28.0, -20.4, -15.3], "ωB97M-V": [-27.8, -20.2, -15.1], "spread": [1.4, 1.1, 1.0]}}, "log10_rate_per_site_per_second_if_it_were_the_only_reaction": {"r²SCAN+rVV10": [-32.5, -26.8, -22.8], "rev-vdW-DF2": [-35.3, -29.0, -24.7], "optB88-vdW": [-30.9, -25.5, -21.7], "HSE06-D3(BJ)": [-33.4, -27.5, -23.4], "ωB97M-V": [-32.6, -26.8, -22.9], "spread": [4.4, 3.5, 3.0]}}]}, "notes_on_the_results": {"doubts": ["D3's coefficients for Mo switch near these structures, by a step of about 0.12 eV for each such atom, so HSE06-D3(BJ)'s values are less sure."]}}, "on_the_layer_with_one_molecule_missing": {"doubts": ["Some of these results are doubtful; see the notes after them."], "the_layer_alone": {"room_above_the_roomiest_site_Å": 4.3, "gap_eV": {"r²SCAN+rVV10": 4.16, "HSE06-D3(BJ)": 5.06}, "band_edges_from_the_vacuum_eV": {"r²SCAN+rVV10": {"highest_filled": -6.48, "lowest_empty": -2.32}, "HSE06-D3(BJ)": {"highest_filled": -7.15, "lowest_empty": -2.1}}, "dipole_e_Å": -0.36}, "binding": {"value": {"quantity": "adsorption energy of the whole precursor, which is negative where it binds", "eV": {"r²SCAN+rVV10": -0.86, "HSE06-D3(BJ)": -0.92, "optB88-vdW": -1.03, "rev-vdW-DF2": -0.67, "ωB97M-V": -1.07}, "agreement": "The slab's 5 methods with dispersion agree on the sign, and span 0.40 eV, or 47% of r²SCAN+rVV10's value."}, "held_by": "bonding of its O to the face's Al", "shortest_distances_Å": {"its O to the face's Al": 2.09}, "height_of_its_Mo_above_the_undisturbed_layer's_highest_heavy_atom_Å": -0.6, "bader_charge_of_the_bound_molecule_e": -0.03}, "reactions": [{"sort": "loss of its CO to the gas", "equation": "Mo(MeCp)(CO)₂(NO) → Mo(MeCp)(CO)(NO)* + CO"}, {"sort": "exchange of its MeCp with the face's O–H", "equation": "O–H* + Mo(MeCp)(CO)₂(NO) → O–Mo(CO)₂(NO)* + MeCpH", "outcome": "DFT converged a saddle. On the way in between the inhibitors, the potential found no hump that lay above both its own top of the reaction and a level 1.1 eV under the gas.", "doubts": ["Some of these results are doubtful; see the notes after them."], "values": [{"quantity": "energy of the saddle, from the layer and the gas apart", "eV": {"r²SCAN+rVV10": 0.75, "HSE06-D3(BJ)": 0.74, "optB88-vdW": 0.53, "rev-vdW-DF2": 0.97, "ωB97M-V": 1.08}, "agreement": "The slab's 5 methods with dispersion agree on the sign, and span 0.55 eV, or 73% of r²SCAN+rVV10's value."}, {"quantity": "barrier, from the bound precursor to the saddle", "eV": {"r²SCAN+rVV10": 1.61, "HSE06-D3(BJ)": 1.66, "optB88-vdW": 1.56, "rev-vdW-DF2": 1.64, "ωB97M-V": 2.15}, "agreement": "The slab's 5 methods with dispersion span 0.59 eV, or 37% of r²SCAN+rVV10's value."}, {"quantity": "that top less the same reaction's on the clean face, each from its own reactants apart, in its own cell and at its own best site, which needn't be the same one", "eV": {"r²SCAN+rVV10": 0.57, "HSE06-D3(BJ)": 0.53, "optB88-vdW": 0.53, "rev-vdW-DF2": 0.66, "ωB97M-V": 0.46}, "agreement": "The slab's 5 methods with dispersion agree on the sign, and span 0.20 eV, or 35% of r²SCAN+rVV10's value."}, {"quantity": "reaction energy with all the products on the surface, from the layer and the gas apart", "eV": {"r²SCAN+rVV10": 0.32, "HSE06-D3(BJ)": 0.29, "optB88-vdW": 0.01, "rev-vdW-DF2": 0.51, "ωB97M-V": 0.55}, "agreement": "The slab's 5 methods with dispersion agree on the sign, and span 0.54 eV, or 169% of r²SCAN+rVV10's value."}, {"quantity": "reaction energy with its last product in the gas, from the layer and the gas apart", "eV": {"r²SCAN+rVV10": 0.96, "HSE06-D3(BJ)": 0.94, "optB88-vdW": 0.71, "rev-vdW-DF2": 0.99, "ωB97M-V": 1.29}, "agreement": "The slab's 5 methods with dispersion agree on the sign, and span 0.58 eV, or 60% of r²SCAN+rVV10's value."}], "states": [{"state": "the reaction's top", "energy_eV": 0.75, "lengths_Å": {"H108–C140": 1.25, "Mo136–O107": 2.04, "O107–H108": 1.43, "Mo136–C137": 2.62, "Mo136–C138": 3.13, "Mo136–C140": 3.3, "Mo136–C141": 3.06, "Mo136–C142": 2.61}, "height_of_its_Mo_above_the_undisturbed_layer's_highest_heavy_atom_Å": -1.6, "bonded_neighbours_Å": {"O107": "Al73 1.82, Mo136 2.04", "H108": "C140 1.25", "Mo136": "N154 1.82, C152 1.92, C150 1.95, C142 2.61, C137 2.62, O107 2.04", "C140": "H147 1.08, H108 1.25, C138 1.45, C141 1.45"}, "bader_charges_e": {"O107": -1.38, "H108": 0.34, "Mo136": 1.69, "C140": -0.16}, "gap_eV": {"r²SCAN+rVV10": 2.4, "HSE06-D3(BJ)": 3.16}, "dipole_e_Å": -0.38}, {"state": "the products on the surface", "energy_eV": 0.32, "lengths_Å": {"H108–C140": 1.1, "Mo136–O107": 1.95, "O107–H108": 2.87, "Mo136–C137": 2.81, "Mo136–C138": 3.01, "Mo136–C140": 3.68, "Mo136–C141": 3.87, "Mo136–C142": 3.42}, "height_of_its_Mo_above_the_undisturbed_layer's_highest_heavy_atom_Å": -1.7, "bonded_neighbours_Å": {"O107": "Al73 1.78, Mo136 1.95", "H108": "C140 1.10", "Mo136": "N154 1.85, C152 1.92, C150 1.94, O107 1.95", "C140": "H108 1.10, H147 1.10, C141 1.49, C138 1.49"}, "bader_charges_e": {"O107": -1.39, "H108": 0.06, "Mo136": 1.72, "C140": 0.0}, "gap_eV": {"r²SCAN+rVV10": 2.68, "HSE06-D3(BJ)": 3.45}, "dipole_e_Å": -0.31}, {"state": "the surface without what leaves", "energy_eV": 0.96, "lengths_Å": {"Mo136–O107": 1.89}, "height_of_its_Mo_above_the_undisturbed_layer's_highest_heavy_atom_Å": -1.7, "bonded_neighbours_Å": {"O107": "Al73 1.80, Mo136 1.89", "Mo136": "N154 1.85, O107 1.89, C152 1.93, C150 1.93"}, "bader_charges_e": {"O107": -1.36, "Mo136": 1.69}, "gap_eV": {"r²SCAN+rVV10": 2.62, "HSE06-D3(BJ)": 3.39}, "dipole_e_Å": -0.45}], "notes_on_the_results": {"doubts": ["Its saddle wasn't followed down to the reactants and the products."]}}, {"sort": "an attack across the Si–O bond that anchors the inhibitor", "equation": "O–[C₃H₉Si]* + Mo(MeCp)(CO)₂(NO) → O–Mo(CO)₂(NO)* + [C₃H₉Si]MeCp", "outcome": "DFT converged a saddle, which in the learned potential leads from the whole precursor to the products. On the way in between the inhibitors, the potential found no hump that lay above both its own top of the reaction and a level 1.1 eV under the gas.", "values": [{"quantity": "energy of the saddle, from the layer and the gas apart", "eV": {"r²SCAN+rVV10": 2.39, "HSE06-D3(BJ)": 2.36, "optB88-vdW": 2.08, "rev-vdW-DF2": 2.49, "ωB97M-V": 2.47}, "agreement": "The slab's 5 methods with dispersion agree on the sign, and span 0.41 eV, or 17% of r²SCAN+rVV10's value."}, {"quantity": "barrier, from the bound precursor to the saddle", "eV": {"r²SCAN+rVV10": 3.26, "HSE06-D3(BJ)": 3.28, "optB88-vdW": 3.11, "rev-vdW-DF2": 3.16, "ωB97M-V": 3.54}, "agreement": "The slab's 5 methods with dispersion span 0.43 eV, or 13% of r²SCAN+rVV10's value."}, {"quantity": "reaction energy with all the products on the surface, from the layer and the gas apart", "eV": {"r²SCAN+rVV10": 1.48, "HSE06-D3(BJ)": 1.39, "optB88-vdW": 1.12, "rev-vdW-DF2": 1.55, "ωB97M-V": 1.5}, "agreement": "The slab's 5 methods with dispersion agree on the sign, and span 0.43 eV, or 29% of r²SCAN+rVV10's value."}, {"quantity": "reaction energy with its last product in the gas, from the layer and the gas apart", "eV": {"r²SCAN+rVV10": 1.95, "HSE06-D3(BJ)": 1.89, "optB88-vdW": 1.73, "rev-vdW-DF2": 1.81, "ωB97M-V": 2.18}, "agreement": "The slab's 5 methods with dispersion agree on the sign, and span 0.45 eV, or 23% of r²SCAN+rVV10's value."}], "notes": ["HSE06-D3(BJ)'s values are less sure, since the program warned of the reaction's top and the products on the surface (dispersion reference change)."], "states": [{"state": "the reaction's top", "energy_eV": 2.39, "lengths_Å": {"Si110–C137": 2.28, "Mo136–O105": 2.22, "Si110–O105": 1.84, "Mo136–C137": 3.11, "Mo136–C138": 2.74, "Mo136–C140": 2.44, "Mo136–C141": 2.64, "Mo136–C142": 3.06}, "height_of_its_Mo_above_the_undisturbed_layer's_highest_heavy_atom_Å": -2.0, "other_changes_among_the_surface's_own_bonds": "O79–H106 formed, and O69–H106 parted", "bonded_neighbours_Å": {"O105": "Al75 1.78, Si110 1.84, Mo136 2.22", "Si110": "O105 1.84, C119 1.89, C111 1.90, C115 1.95, C137 2.28", "Mo136": "N154 1.78, C152 1.96, C150 1.96, C140 2.44, C141 2.64, O105 2.22", "C137": "H143 1.08, C142 1.44, C138 1.46, Si110 2.28"}, "bader_charges_e": {"O105": -1.61, "Si110": 2.9, "Mo136": 1.68, "C137": -0.33}, "gap_eV": {"r²SCAN+rVV10": 2.3, "HSE06-D3(BJ)": 3.06}, "dipole_e_Å": -0.42}, {"state": "the products on the surface", "energy_eV": 1.48, "lengths_Å": {"Si110–C137": 1.92, "Mo136–O105": 2.05, "Si110–O105": 3.43, "Mo136–C137": 3.4, "Mo136–C138": 3.79, "Mo136–C140": 3.41, "Mo136–C141": 2.62, "Mo136–C142": 2.53}, "height_of_its_Mo_above_the_undisturbed_layer's_highest_heavy_atom_Å": -2.6, "other_changes_among_the_surface's_own_bonds": "O79–H106 formed, and O69–H106 parted", "bonded_neighbours_Å": {"O105": "Al75 1.69, Mo136 2.05", "Si110": "C111 1.86, C119 1.87, C115 1.88, C137 1.92", "Mo136": "N154 1.79, C150 1.98, C152 1.99, C142 2.53, C141 2.62, O105 2.05, O69 2.44", "C137": "H143 1.11, C138 1.50, C142 1.50, Si110 1.92"}, "bader_charges_e": {"O105": -1.47, "Si110": 2.92, "Mo136": 1.78, "C137": -0.64}, "gap_eV": {"r²SCAN+rVV10": 2.32, "HSE06-D3(BJ)": 3.15}, "dipole_e_Å": -0.32}, {"state": "the surface without what leaves", "energy_eV": 1.95, "lengths_Å": {"Mo136–O105": 1.94}, "height_of_its_Mo_above_the_undisturbed_layer's_highest_heavy_atom_Å": -2.6, "other_changes_among_the_surface's_own_bonds": "O79–H106 formed, and O69–H106 parted", "bonded_neighbours_Å": {"O105": "Al75 1.73, Mo136 1.94", "Mo136": "N154 1.82, O105 1.94, O69 2.42, C152 1.94, C150 1.97"}, "bader_charges_e": {"O105": -1.44, "Mo136": 1.77}, "gap_eV": {"r²SCAN+rVV10": 2.66, "HSE06-D3(BJ)": 3.49}, "dipole_e_Å": -0.63}]}], "rates": {"celsius": [150, 250, 350], "gas_pressure_Pa": 10, "log10_collisions_with_a_site_per_second": [4.2, 4.2, 4.1], "the_whole_molecule": {"vibrations": "estimated", "entropy_of_adsorption_J_per_mol_K_at_250_C_and_1_bar": -197, "desorption": {"log10_prefactor_per_second_at_250_C": 18.2, "arrhenius_activation_energy_eV_at_250_C": {"r²SCAN+rVV10": 0.77, "rev-vdW-DF2": 0.57, "optB88-vdW": 0.93, "HSE06-D3(BJ)": 0.83, "ωB97M-V": 0.98}, "log10_rate_constant_per_second": {"r²SCAN+rVV10": [9.1, 10.8, 12.0], "rev-vdW-DF2": [11.4, 12.7, "at once"], "optB88-vdW": [7.1, 9.2, 10.6], "HSE06-D3(BJ)": [8.4, 10.3, 11.5], "ωB97M-V": [6.6, 8.8, 10.3], "spread": [4.8, 3.9, null]}}, "log10_share_of_sites_taken_if_it_did_not_react": {"r²SCAN+rVV10": [-4.9, -6.7, -7.9], "rev-vdW-DF2": [-7.2, -8.5, -9.5], "optB88-vdW": [-2.9, -5.1, -6.5], "HSE06-D3(BJ)": [-4.2, -6.1, -7.4], "ωB97M-V": [-2.4, -4.7, -6.2], "spread": [4.8, 3.8, 3.3]}}, "reactions": [{"equation": "Mo(MeCp)(CO)₂(NO) → Mo(MeCp)(CO)(NO)* + CO"}, {"equation": "O–H* + Mo(MeCp)(CO)₂(NO) → O–Mo(CO)₂(NO)* + MeCpH", "vibrations": "estimated", "over_its_transition_state_from_the_bound_molecule": {"log10_prefactor_per_second_at_250_C": 12.1, "log10_rate_constant_per_second": {"r²SCAN+rVV10": [-6.1, -2.6, -0.3], "rev-vdW-DF2": [-6.4, -2.8, -0.4], "optB88-vdW": [-5.4, -2.1, 0.2], "HSE06-D3(BJ)": [-6.7, -3.1, -0.7], "ωB97M-V": [-12.5, -7.8, -4.6], "spread": [7.1, 5.7, 4.8]}}, "log10_rate_per_site_per_second_if_it_were_the_only_reaction": {"r²SCAN+rVV10": [-11.0, -9.3, -8.2], "rev-vdW-DF2": [-13.5, -11.4, -9.9], "optB88-vdW": [-8.3, -7.1, -6.3], "HSE06-D3(BJ)": [-10.8, -9.2, -8.1], "ωB97M-V": [-14.9, -12.5, -10.8], "spread": [6.6, 5.4, 4.5]}}, {"equation": "O–[C₃H₉Si]* + Mo(MeCp)(CO)₂(NO) → O–Mo(CO)₂(NO)* + [C₃H₉Si]MeCp, where the inhibitor's group is in square brackets", "vibrations": "estimated", "over_its_transition_state_from_the_bound_molecule": {"log10_prefactor_per_second_at_250_C": 12.2, "log10_rate_constant_per_second": {"r²SCAN+rVV10": [-26.3, -19.0, -14.0], "rev-vdW-DF2": [-25.1, -18.0, -13.2], "optB88-vdW": [-24.7, -17.6, -12.8], "HSE06-D3(BJ)": [-26.6, -19.2, -14.2], "ωB97M-V": [-29.8, -21.8, -16.3], "spread": [5.1, 4.2, 3.5]}}, "log10_rate_per_site_per_second_if_it_were_the_only_reaction": {"r²SCAN+rVV10": [-31.2, -25.7, -21.9], "rev-vdW-DF2": [-32.3, -26.6, -22.6], "optB88-vdW": [-27.5, -22.7, -19.4], "HSE06-D3(BJ)": [-30.8, -25.3, -21.6], "ωB97M-V": [-32.1, -26.4, -22.5], "spread": [4.8, 3.9, 3.2]}}]}, "notes_on_the_results": {"doubts": ["D3's coefficients for Mo switch near these structures, by a step of about 0.14 eV for each such atom, so HSE06-D3(BJ)'s values are less sure."]}}, "run_times": ["annealing of the layer with the learned potential PET-MAD and D3(BJ), 2 runs (135 to 147 atoms): 353 to 649 s each on 16 vCPUs (AMD EPYC, Intel Xeon).", "search for the precursor's poses on the layer with the learned potential PET-MAD and D3(BJ), 2 runs (155 to 167 atoms): 823 to 1,263 s each on 16 vCPUs (AMD EPYC).", "search for the precursor's reaction in the layer with the learned potential PET-MAD and D3(BJ), 6 runs (155 to 167 atoms): 2,711 to 3,731 s each on 16 vCPUs (AMD EPYC, Intel Xeon).", "r²SCAN+rVV10 relaxation of a molecule in the DFT code, with the learned potential PET-MAD choosing the steps (20 atoms): 102 s on 16 vCPUs (Intel Xeon).", "r²SCAN+rVV10 single point of a molecule in the DFT code, with a search for lower electronic states (20 atoms): 65 s on 16 vCPUs (AMD EPYC).", "r²SCAN+rVV10 relaxation, with the learned potential PET-MAD choosing the steps, 26 runs (129 to 167 atoms): 26 to 241 s each on 16 vCPUs (AMD EPYC, Intel Xeon).", "anneals by molecular dynamics, and relaxations with a learned potential, and not DFT, 8 runs (155 to 167 atoms): 117 to 199 s each on one shared H100.", "r²SCAN+rVV10 single point, with a search for lower electronic states, 22 runs (129 to 167 atoms): 55 to 377 s each on 16 vCPUs (AMD EPYC, Intel Xeon).", "r²SCAN+rVV10 search for a saddle in the DFT code, with the learned potential PET-MAD choosing the steps, 8 runs (155 to 167 atoms): 170 to 778 s each on 16 vCPUs (AMD EPYC, Intel Xeon).", "r²SCAN+rVV10 relaxation of a molecule in the DFT code, with the learned potential PET-MAD choosing the steps, 4 runs (2 to 26 atoms): 14 to 160 s each on 8 vCPUs (AMD EPYC, Intel Xeon).", "r²SCAN+rVV10 single point of a molecule in the DFT code, with a search for lower electronic states, 4 runs (2 to 26 atoms): 18 to 209 s each on 8 vCPUs (AMD EPYC, Intel Xeon).", "rev-vdW-DF2 single point, with a search for lower electronic states, 2 runs (135 to 147 atoms): 52 to 55 s each on 16 vCPUs (AMD EPYC).", "optB88-vdW single point, with a search for lower electronic states, 2 runs (135 to 147 atoms): 46 to 55 s each on 16 vCPUs (AMD EPYC).", "HSE06-D3(BJ) single point, with a search for lower electronic states, 2 runs (135 to 147 atoms): 12 to 15 s each on one H200.", "ωB97M-V single point, with a search for lower electronic states, 2 runs (135 to 147 atoms): 26 to 36 s each on one H200.", "rev-vdW-DF2 single point of a molecule in the DFT code, with a search for lower electronic states (20 atoms): 19 s on 16 vCPUs (AMD EPYC).", "optB88-vdW single point of a molecule in the DFT code, with a search for lower electronic states (20 atoms): 22 s on 16 vCPUs (AMD EPYC).", "HSE06-D3(BJ) single point of a molecule in the DFT code, with a search for lower electronic states (20 atoms): 12 s on one H100.", "ωB97M-V single point of a molecule in the DFT code, with a search for lower electronic states (20 atoms): 24 s on one H100.", "rev-vdW-DF2 single point of a molecule in the DFT code, with a search for lower electronic states, 4 runs (2 to 26 atoms): 12 to 30 s each on 8 vCPUs (AMD EPYC).", "optB88-vdW single point of a molecule in the DFT code, with a search for lower electronic states, 4 runs (2 to 26 atoms): 10 to 32 s each on 8 vCPUs (AMD EPYC).", "HSE06-D3(BJ) single point of a molecule in the DFT code, with a search for lower electronic states, 2 runs (2 to 14 atoms): 11 to 113 s each on 8 vCPUs (AMD EPYC, Intel Xeon).", "ωB97M-V single point of a molecule in the DFT code, with a search for lower electronic states, 2 runs (2 to 14 atoms): 28 to 274 s each on 8 vCPUs (AMD EPYC, Intel Xeon).", "HSE06-D3(BJ) single point of a molecule in the DFT code, with a search for lower electronic states, 2 runs (26 atoms): 30 to 79 s each on 16 vCPUs (AMD EPYC, Intel Xeon).", "ωB97M-V single point of a molecule in the DFT code, with a search for lower electronic states, 2 runs (26 atoms): 73 to 1,010 s each on 16 vCPUs (AMD EPYC, Intel Xeon).", "rev-vdW-DF2 single points on 10 structures in the DFT code, with a search for lower electronic states, 2 runs (155 to 167 atoms): 666 to 738 s each on 16 vCPUs (Intel Xeon).", "optB88-vdW single points on 10 structures in the DFT code, with a search for lower electronic states, 2 runs (155 to 167 atoms): 830 to 1,579 s each on 16 vCPUs (Intel Xeon).", "HSE06-D3(BJ) single points on 10 structures in the DFT code, with a search for lower electronic states, 2 runs (155 to 167 atoms): 2,778 to 4,822 s each on 16 vCPUs (Intel Xeon).", "ωB97M-V single points on 10 structures in the DFT code, with a search for lower electronic states, 2 runs (155 to 167 atoms): 18,118 to 19,001 s each on 16 vCPUs (Intel Xeon)."]}